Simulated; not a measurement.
{"formula": "SrPdGaSi2", "space_group": "I-4m2", "property": "Bader charges", "method": {"name": "r²SCAN, with Bader's analysis of the density", "program": "our DFT code", "known_error": "In our tests on over 100 crystals, our DFT code's and VASP's mean charges of an element differed by 0.01 e in the median, and by about 0.3 e at most, in perchlorates, where our DFT code's match a calculation with all the electrons."}, "notes": ["A Bader charge is not an oxidation state: in a salt it's usually smaller, and in an alloy it also counts how the atoms share the space.", "Our own script averages the atoms' charges, and gives any maximum of the density on a bond between two like atoms of a non-metal or metalloid to those atoms.", "Electrons between the atoms, as in an electride, count as an atom's unless the density has a maximum there."], "values": {"mean_charges_e": {"Sr": 1.35, "Pd": -0.78, "Ga": 0.15, "Si": -0.36}, "mean_basin_volumes_Å3": {"Sr": 17.4, "Pd": 20.9, "Ga": 16.5, "Si": 19.3}}, "structure": {"cell": {"a": 4.251, "c": 10.342}, "sites": [["Sr", "2a", 0, 0, 0], ["Pd", "2c", 0, 0.5, 0.25], ["Ga", "2d", 0, 0.5, 0.75], ["Si", "4e", 0, 0, 0.3829]], "relaxed_in": "r²SCAN", "starting_structure": "a calculated one from the Alexandria database"}, "ground_state": {"method": "r²SCAN", "program": "our DFT code", "energy_above_hull_meV_per_atom": 7, "magnetic_order": "none"}, "run_times": {"this_property": ["Our DFT code, r²SCAN single point with Bader charges (5 atoms, 972 k-points): 15 s on 4 vCPUs (AMD EPYC)."]}}